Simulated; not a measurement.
{"formula": "BiAlO3", "space_group": "P4mm", "property": "large polarons", "method": {"name": "r²SCAN, by Fröhlich's model and Feynman's solution of it, from the band masses, the Born charges and the vibrations at Γ", "program": "dft", "known_error": "In our tests on six simple semiconductors and halides, the electrons' coupling lay within 20% of the value that follows from measurements in five (listed by Devreese, arXiv:cond-mat/0004497) and was half of it in CuCl (whose measured phonon we took from memory), and holes, edges of d or f bands and compounds of Pb, Bi or Po weren't tested."}, "notes": ["Spin–orbit coupling is left out. Where an edge is made of the levels of Bi, other than s levels, it can change that carrier's mass severalfold, and the other values change with the mass.", "Masses are in electron masses, at the polar phonons' energy from each band edge, and α is the Fröhlich coupling. The model leaves out short-range forces, which can trap a carrier whatever its α.", "The remaining notes are on the crystal's structure and ground state.", "With spin–orbit coupling a gap in r²SCAN is usually too narrow, so it needn't be nearer the real one than the gap without."], "caution": "Some of these results are doubtful; see the notes after them.", "values": {"electron_frohlich_coupling": null, "electron_polaron_binding_meV": null, "electron_polaron_mass_m_e": null, "hole_frohlich_coupling": null, "hole_polaron_binding_meV": null, "hole_polaron_mass_m_e": null, "mean_longitudinal_polar_phonon_meV": null}, "structure": {"cell": {"a": 3.624, "c": 4.497}, "sites": [["Bi", "1a", 0, 0, 0], ["Al", "1b", 0.5, 0.5, 0.4384], ["O", "1b", 0.5, 0.5, 0.8315], ["O", "2c", 0.5, 0, 0.3231]], "relaxed_in": "r²SCAN", "starting_structure": "a calculated one from the Open Quantum Materials Database"}, "ground_state": {"method": "r²SCAN", "program": "dft", "energy_above_hull_meV_per_atom": 54, "magnetic_order": "none"}, "notes_on_the_results": {"notes": ["A vibration at Γ is too near zero to tell whether the crystal would distort. It lies at 26i cm⁻¹, and its kinetic energy is 63% O, 24% Bi and 13% Al.", "ε∞ is 5.22. What follows is for the undistorted crystal, and leaves out any vibration that stays imaginary with the long wave's own field. By the others, 1/ε∞ − 1/ε₀, as a mean over directions, is 0.196. The longitudinal polar modes that screen most lie between 18 and 93 meV. One mean stands for them only roughly. Of all this, only ε∞ counts as a value.", "Electrons, at Z: the conductivity mass is 0.34, and α uses ⟨√m⟩² = 0.34. Summed over the polar modes, α is 2.13, and with a mean phonon of 45 meV the length √(ħ/2mω) is 15.7 Å. The polaron is bound by 99.0 meV, and its mass is 0.51. None of these numbers for the electrons counts as a value, since the crystal may distort.", "Holes, at X: the conductivity mass is 0.55, and α uses ⟨√m⟩² = 0.62. Summed over the polar modes, α is 3.13, and with a mean phonon of 42 meV the length √(ħ/2mω) is 12.1 Å. The polaron is bound by 137 meV, and its mass is 1.1. By direction and band, the masses run from about 0.36 to 2.2 or more, so one mass stands for them only roughly. None of these numbers for the holes counts as a value, since the crystal may distort.", "The remaining notes are on the crystal's structure and ground state.", "Another structure of this formula, one built by analogy with a form of BiGaO₃, in space group Pcca, lies 8 meV per atom below the crystal.", "Without spin–orbit coupling, a wide gap in r²SCAN of an oxide of Bi is typically within about 10% of the measured edge of absorption."]}, "run_times": {"this_property": ["r²SCAN DFPT Γ-point phonons, permittivity and Born charges with their ground state (5 atoms, 256 k-points, further k-points of its own for the field's response): 35 s on 4 vCPUs (Intel Xeon).", "r²SCAN DFPT Γ-point phonons with their ground state (5 atoms, 972 k-points): 25 s on 16 vCPUs (Intel Xeon).", "r²SCAN single point with band energies, 2 runs (5 atoms, 150 k-points): 7 s (bands at 49 k-points) and 11 s (bands at 56 k-points) on 4 vCPUs (Intel Xeon).", "Together these used 10 vCPU-minutes."]}}